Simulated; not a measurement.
{"formula": "Sr2PbNiO5", "space_group": "Cmc2_1", "property": "electric field gradients and quadrupole couplings", "method": {"name": "r²SCAN+U (U = 2.4 eV on Ni)", "program": "our DFT code", "known_error": "In our tests on 74 crystals, none a known magnet or with a U, 83 quadrupole couplings lay typically 10% from the measured ones, but small ones can be far off, and in four salts with nearly degenerate d orbitals Fe's Mössbauer splittings were mostly 1.6 to 3 times too large."}, "notes": ["The gradients are for atoms at rest. Vzz is the tensor's principal value of largest size. A coupling is the size of eQVzz/h, for the isotope's tabulated quadrupole moment Q (Stone, IAEA, INDC(NDS)-0833, 2021). A site's number counts its element's sites in the structure's order.", "Spin–orbit coupling is left out, which can move the gradients at and beside Pb. In our tests it moved some heavy elements' by next to nothing, and Bi's in Bi₂Se₃ by over half.", "The gradient at Ni is less sure than the known error says. In our repeats of gradients over 0.3 × 10²¹ V/m² that passed our other checks, our DFT code's and VASP's sizes differed by over a quarter at 17 of 48 sites of Ni and 12 of 44 of Ir, against 4% of all others.", "We haven't compared a gradient at Pb with measurement, so the known error doesn't cover it.", "The gradients are those of the magnetic state, whose order, uneven filling of the orbitals or slight distortion can give a site a gradient or an asymmetry that the structure's symmetry forbids. Where it makes a site's atoms differ, the largest is given. An NQR line leaves out the hyperfine field of that order, which would split it.", "The remaining notes are on the crystal's structure and ground state.", "In our tests on oxides of divalent Mn or Ni, the gap in r²SCAN with a U was mostly too narrow, by up to 1.8 eV.", "r²SCAN+U can choose the wrong magnetic order, or give one to a crystal that really has none."], "caution": "Some of these results are doubtful; see the notes after them.", "values": {"sites": {"Sr1": {"Vzz_1e21_V_per_m2": -9.31, "asymmetry": 0.1, "isotope": "87Sr", "quadrupole_coupling_size_MHz": 68.6, "highest_NQR_line_MHz": 11.4}, "Sr2": {"Vzz_1e21_V_per_m2": 4.03, "asymmetry": 0.41, "isotope": "87Sr", "quadrupole_coupling_size_MHz": 29.7, "highest_NQR_line_MHz": 4.88}, "Pb": {"Vzz_1e21_V_per_m2": -20.0, "asymmetry": 0.86}, "Ni": {"Vzz_1e21_V_per_m2": 5.51, "asymmetry": 0.44, "isotope": "61Ni", "quadrupole_coupling_size_MHz": 21.6, "highest_NQR_line_MHz": 11.1}, "O1": {"Vzz_1e21_V_per_m2": -6.67, "asymmetry": 0.86, "Vzz_axis": "at 59° to its shortest bond (to Ni)", "isotope": "17O", "quadrupole_coupling_size_MHz": 4.13, "highest_NQR_line_MHz": 1.12}, "O2": {"Vzz_1e21_V_per_m2": -8.15, "asymmetry": 0.78, "Vzz_axis": "at 88° to its shortest bond (to Pb)", "isotope": "17O", "quadrupole_coupling_size_MHz": 5.05, "highest_NQR_line_MHz": 1.38}, "O3": {"Vzz_1e21_V_per_m2": 4.5, "asymmetry": 0.93, "Vzz_axis": "along a", "isotope": "17O", "quadrupole_coupling_size_MHz": 2.79, "highest_NQR_line_MHz": 0.745}, "O4": {"Vzz_1e21_V_per_m2": 11.8, "asymmetry": 0.15, "Vzz_axis": "along its bonds to Ni and Pb", "isotope": "17O", "quadrupole_coupling_size_MHz": 7.29, "highest_NQR_line_MHz": 2.18}, "O5": {"Vzz_1e21_V_per_m2": -3.65, "asymmetry": 1.0, "isotope": "17O", "quadrupole_coupling_size_MHz": 2.26, "highest_NQR_line_MHz": 0.599}}}, "structure": {"cell": {"a": 3.39, "b": 13.767, "c": 11.051}, "sites": [["Sr", "4a", 0, 0.0894, 0], ["Sr", "4a", 0, 0.138, 0.3651], ["Pb", "4a", 0, 0.2134, 0.649], ["Ni", "4a", 0, 0.465, 0.2307], ["O", "4a", 0, 0.058, 0.6324], ["O", "4a", 0, 0.2737, 0.0137], ["O", "4a", 0, 0.3164, 0.277], ["O", "4a", 0, 0.3674, 0.679], ["O", "4a", 0, 0.4917, 0.8938]], "relaxed_in": "r²SCAN+U (U = 2.4 eV on Ni)", "starting_structure": "a calculated one from the Alexandria database"}, "ground_state": {"method": "r²SCAN+U", "program": "our DFT code", "energy_above_hull_meV_per_atom": 98, "magnetic_order": "antiferromagnetic"}, "notes_on_the_results": {"notes": ["By Löwdin's projections, O1's p orbital along the axis of Vzz holds 1.79 electrons, and the two across it 1.64 each on average; O2's p orbital along the axis of Vzz holds 1.79 electrons, and the two across it 1.59 each on average; O4's p orbital along the axis of Vzz holds 1.48 electrons, and the two across it 1.76 each on average. These counts move charge from anions to cations, so they compare only between sites with like neighbours, and to about 0.03 electron. In our tests such counts followed large changes of a gradient, but not always those of about 10%.", "Where the asymmetry is near 1, Vzz's sign and axis say little.", "The remaining notes are on the crystal's structure and ground state.", "The electrons with a U may settle in several states, and this is the lowest that a search found in this cell."]}, "run_times": {"this_property": ["Our DFT code, r²SCAN+U single point with electric field gradients (36 atoms, 96 k-points, spin-polarised): 1.9 min on 16 vCPUs (Intel Xeon).", "Our DFT code, r²SCAN+U single point (36 atoms, 96 k-points, spin-polarised): 3.4 min on 16 vCPUs (Intel Xeon).", "Together these used 86 vCPU-minutes."]}}